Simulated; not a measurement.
{"formula": "SrCa5S6", "space_group": "C2/m", "property": "doping limits", "method": {"name": "r²SCAN supercells of the charged native defects, at one k-point, corrected for their size, and set against HSE06's band edges", "program": "VASP 6.6.1, with our DFT code for the band edges and the permittivity, and pydefect 0.10.1 for the correction", "known_error": "Where two crystals' limits differed by 0.75 eV or more, the one with the lower value had reached the higher measured carrier density in 26 of 26 p-type pairs, mostly against three oxides, and 36 of 47 n-type ones, and in wide gaps the limits can be too hopeful by 0.7 eV or more."}, "notes": ["The limits are from vacancies of Sr, Ca and S; interstitial Sr, Ca and S; the antisites S on Sr, S on Ca, Sr on S and Ca on S. Net charges are in brackets, with any spin. With its electrons paired, each is taken at its usual charges, or, if it has none, at growing charges of both signs, up to one that is too great for it, and beyond 4 only as far as its ions' full charges lead. Unpaired electrons are tried where one of those states has a level for them. A listed state needn't be the defect's stable one anywhere in the gap, and at a high charge may include carriers that the host traps beside it. The supercell has 48 atoms, and its images lie 10.8 Å apart. There, at one mean-value k-point, away from Γ, VASP relaxed 100 defect structures with PBEsol, and then, with r²SCAN, each defect's best at each charge that it held. A relaxation stops, often at its first step in the second functional, once it is predicted to gain under 4 meV more in the first or 8 meV in the second, and that gain is counted. One that runs out of steps may have up to 50 meV left. The size correction (after Kumagai and Oba) uses a static permittivity of 11.0.", "A limit is the Fermi level at which the first of these native defects costs nothing, and says nothing of whether a dopant dissolves or is shallow.", "The remaining notes are on the crystal's structure and ground state.", "The gap in r²SCAN is typically 20 to 30% too narrow, by our tests."], "values": {"host_band_gap_eV": 3.42, "p_type_limit_above_valence_band_eV": -0.39, "n_type_limit_below_conduction_band_eV": -1.25, "growth_for_these_limits": "the best for each doping"}, "structure": {"cell": {"a": 7.053, "b": 12.215, "c": 7.05, "beta": 109.49}, "sites": [["Sr", "2a", 0, 0, 0], ["Ca", "2d", 0, 0.5, 0.5], ["Ca", "4g", 0, 0.3331, 0], ["Ca", "4h", 0, 0.1664, 0.5], ["S", "4i", 0.2561, 0, 0.7447], ["S", "8j", 0.2446, 0.3294, 0.746]], "relaxed_in": "r²SCAN", "starting_structure": "a calculated one from the Alexandria database"}, "ground_state": {"method": "r²SCAN", "program": "our DFT code", "energy_above_hull_meV_per_atom": 10, "magnetic_order": "none"}, "notes_on_the_results": {"notes": ["Aligned by the mean electrostatic potential, HSE06's valence-band top lies 0.40 eV below r²SCAN's, and its conduction-band bottom 0.20 eV above r²SCAN's, whose gap is 2.82 eV with the supercell's settings. The chemical potentials are bounded by the crystal's competing phases, calculated in our DFT code with r²SCAN at 0 K. Any lower form of its own formula is ignored. These energies put the crystal 10 meV per atom above its competing phases of other formulas, which is within the functional's error, so it is taken as level with them, which narrows the chemical potentials' range or fixes them.", "p-type limit: −0.39 eV, counted from the valence-band top into the gap, and so inside the band. Only with the Fermi level there would S on Sr (2+) and the S vacancy (2+) cost nothing. In a gap this wide, the error in that edge leaves it open whether p-type doping is hindered. This is with chemical potentials, counted from the elements at 0 K, of −4.91 eV for Sr, −4.90 eV for Ca and −0.02 eV for S, in equilibrium with solid CaS from the Materials Project and solid SrS from the Materials Project.", "In that growth, with the Fermi level at the valence-band top, the formation energies, in the order in which the donors would pin it, are 0.77 eV for S on Sr (2+), 0.77 eV for the S vacancy (2+), 0.83 eV for S on Ca (2+), 4.98 eV for Sr on S (4+), 5.12 eV for Ca on S (4+), 1.38 eV for S on Sr (+, spin 1/2), 3.18 eV for interstitial Ca (2+), 1.76 eV for S on Ca (+, spin 1/2), 5.76 eV for Ca on S (3+, spin 1/2), 6.08 eV for Sr on S (3+, spin 1/2), 4.49 eV for interstitial Sr (2+), 2.50 eV for the S vacancy (+, spin 1/2), 7.73 eV for Ca on S (2+), 8.42 eV for Sr on S (2+) and 10.65 eV for Ca on S (+, spin 1/2). S on Sr (2+) has 3 S at 2.13 Å, where Sr had 6 S at 2.94 Å (of which 3 S are now 3.26 Å away), and lies 0.5 Å off the site.", "n-type limit: −1.25 eV, counted from the conduction-band bottom into the gap, and so inside the band. Only with the Fermi level there would the Ca vacancy (2−) cost nothing. This is with chemical potentials, counted from the elements at 0 K, of −0.01 eV for Sr, 0.00 eV for Ca and −4.92 eV for S, in equilibrium with elemental Ca, solid CaS from the Materials Project and solid SrS from the Materials Project.", "In that growth, with the Fermi level at the conduction-band bottom, the formation energies, in the order in which the acceptors would pin it, are 2.50 eV for the Ca vacancy (2−), 2.53 eV for the Sr vacancy (2−), 9.47 eV for S on Ca (4−), 9.70 eV for S on Sr (4−), 5.93 eV for Ca on S (2−), 8.95 eV for S on Ca (3−, spin 1/2), 9.23 eV for S on Sr (3−, spin 1/2), 6.57 eV for interstitial S (2−), 6.57 eV for Sr on S (2−), 8.33 eV for S on Ca (2−), 8.53 eV for S on Sr (2−), 4.93 eV for Ca on S (−, spin 1/2), 5.59 eV for Sr on S (−, spin 1/2), 6.75 eV for interstitial S (−, spin 1/2), 10.24 eV for S on Ca (−, spin 1/2) and 10.44 eV for S on Sr (−, spin 1/2). Where a defect costs more at a greater charge, by these energies it never takes that charge with the Fermi level in the gap. Around the Ca vacancy (2−), its 6 nearest S (at first 2.87 Å away) move about 0.15 Å outwards.", "HSE06 often falls short in a gap this wide. DD-RSH-CAM, a hybrid whose exact exchange follows the crystal's screening in r²SCAN, puts the band edges 4.2 eV apart, by our DFT code and without spin–orbit coupling. With its edges in place of HSE06's, the same defects would give a p-type limit of 0.03 eV and an n-type limit of −0.85 eV. In our tests on four oxides and nitrides, published n-type limits lay within about 0.2 eV of DD-RSH-CAM's, and three p-type ones between the two hybrids'.", "S on Sr (4+), S on Sr (3+), S on Ca (4+) and S on Ca (3+) are left out, since each doesn't hold that charge here, and takes electrons from the valence band or from distant atoms. The S vacancy (2−), the S vacancy (−), Sr on S (4−), Sr on S (3−), Ca on S (4−) and Ca on S (3−) are left out, since each doesn't hold that charge here, and gives electrons to the conduction band or to distant atoms. Whether a defect holds a charge was tested only in PBEsol or r²SCAN, so a state that is left out might be held with the Fermi level between r²SCAN's band edge and HSE06's. Both limits lie beyond r²SCAN's own band edges, so such a state could pin the Fermi level sooner. A hole or an electron in a wide orbital that is made of a band's own states is taken to move with that band's edge from r²SCAN to HSE06. The formation energies above include that change, which is 0.82 eV for Sr on S (2−), 0.41 eV for Sr on S (−, spin 1/2), 0.82 eV for Ca on S (2−) and 0.41 eV for Ca on S (−, spin 1/2). Far inside a band, a charge state that wasn't calculated can form first. So may one that the defect doesn't hold at the band's edge. Such a limit can therefore be too hopeful, by up to about 1 eV."]}, "run_times": {"this_property": ["Our DFT code, r²SCAN single point (12 atoms, 36 k-points): 7 s on 4 vCPUs (AMD EPYC).", "Our DFT code, HSE06 single point with band energies (12 atoms, 36 k-points, bands at 1 k-point): 30 s on 16 vCPUs (AMD EPYC).", "Our DFT code, r²SCAN single point with band energies (12 atoms, 4×4×4 k-mesh, bands at 4 k-points): 8 s on 4 vCPUs (AMD EPYC).", "Our DFT code, r²SCAN DFPT Γ-point phonons, permittivity and Born charges with their ground state (12 atoms, 36 k-points, further k-points of its own for the field's response): 26 s on 16 vCPUs (AMD EPYC).", "pydefect, finite-size charge corrections, 131 runs: 1 to 4 s each on 4 vCPUs, summing to 6.4 min.", "Our DFT code, r²SCAN DFPT permittivity and Born charges with their ground state (12 atoms, 36 k-points, further k-points of its own for the field's response): 18 s on 16 vCPUs (AMD EPYC).", "Our DFT code, RPA@r²SCAN dielectric matrix at one q-point with its ground state (12 atoms, 3 k-points, 1,194 empty bands, 150 eV screening cutoff): 31 s on 16 vCPUs (Intel Xeon).", "Our DFT code, DD-RSH-CAM single point (12 atoms, 36 k-points): 68 s on 16 vCPUs (Intel Xeon).", "Our DFT code, DD-RSH-CAM's screened stand-in single point with band energies (12 atoms, 36 k-points, bands at 1 k-point): 73 s on 16 vCPUs (Intel Xeon).", "Its runs, timed or not, include those on the perfect crystal, and any on an element, but not those behind its hull of competing phases."]}}